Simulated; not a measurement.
{"formula": "C4H6FeO6", "space_group": "P2_12_12_1", "property": "surface energy and band edges", "of": {"face": "(1 1 0)", "termination": "HO, with H (out of FeCH) at 0.33 Å, 2 O at 0.73 Å, HO2 at 1.15 Å, FeC (out of FeCH) at 1.34 Å, H at 1.56 Å and C at 1.89 Å beneath it as cut"}, "method": {"name": "r²SCAN+U+rVV10 (U = 2.5 eV on Fe) on a slab", "program": "dft"}, "notes": ["The cut isn't flat, but goes round some atoms.", "The cut breaks 5.7 Fe–O (2.10 to 2.11 Å) bonds per nm², besides 3.8 H···O (1.74 to 1.79 Å) hydrogen bonds, for the two new faces together.", "The slab is bare and stoichiometric. A learned potential (PET-OMat) chose its cut and starting positions, from which r²SCAN+U+rVV10 relaxed it, with its middle held.", "The remaining notes are on the crystal's structure and ground state.", "In our tests on oxides, the gap in r²SCAN with a U missed measured ones by 0.5 eV on average, and was about as often too wide as too narrow.", "r²SCAN+U+rVV10 can choose the wrong magnetic order, or give one to a crystal that really has none."], "caution": "Some of these results are doubtful; see the notes after them.", "values": {"surface_energy_J_per_m2": null, "ionisation_energy_eV": null, "electron_affinity_eV": null}, "structure": {"cell": {"a": 7.857, "b": 8.96, "c": 8.769}, "sites": [["Fe", "4a", 0.0988, 0.0741, 0.3878], ["H", "4a", -0.0044, 0.3394, 0.5328], ["H", "4a", 0.0304, 0.36, 0.3578], ["H", "4a", 0.0965, 0.213, 0.769], ["H", "4a", 0.1309, 0.2425, 0.9653], ["H", "4a", 0.1486, 0.4967, 0.7351], ["H", "4a", 0.2325, 0.5855, 0.9572], ["C", "4a", 0.0895, 0.4446, 0.8351], ["C", "4a", 0.1017, 0.9446, 0.693], ["C", "4a", 0.1525, 0.7228, 0.3189], ["C", "4a", 0.1585, 0.2865, 0.8515], ["O", "4a", 0.077, 0.3147, 0.451], ["O", "4a", 0.0783, 0.8466, 0.3265], ["O", "4a", 0.0783, 0.604, 0.279], ["O", "4a", 0.1241, 0.5313, 0.9666], ["O", "4a", 0.1507, 0.885, 0.8172], ["O", "4a", 0.1996, 0.0044, 0.5988]], "relaxed_in": "r²SCAN+U+rVV10 (U = 2.5 eV on Fe)", "starting_structure": "a measured one from the Crystallography Open Database", "slab": {"atoms": 204, "thickness_A": 17.7, "surface_cell": {"a": 8.77, "b": 11.92, "gamma": 90.0}}}, "ground_state": {"method": "r²SCAN+U+rVV10", "program": "dft", "energy_above_hull_meV_per_atom": 116, "magnetic_order": "antiferromagnetic", "kind_of_order_is_decided_in_this_method": false}, "notes_on_the_results": {"notes": ["Those differ slightly, which adds to the error of any difference between the runs, and can by itself fail a check.", "More than 3.5 Å below the face, neighbouring atoms move 0.5 Å against each other as the slab relaxes, so it may no longer be a piece of this crystal. So its figures are unreliable, and none is given as a value.", "In the slab's middle, the orbitals that have a U started from the crystal's own filling. Near its faces they went on from a thinner slab's, which had started from that too. The free atoms were slightly shaken. Some or all of the outer Fe ions ended in another filling than the crystal's. The outer ions' other fillings weren't searched, and one may lie lower.", "The remaining notes are on the crystal's structure and ground state.", "The magnetic order is undecided, since the lowest states are too close to rank with confidence.", "The gap depends on the order: in r²SCAN+U+rVV10 and on the same k-points, another state, with a net moment of 4.0 μB per formula unit, has a gap that is 0.10 eV narrower."], "on_the_method": {"known_error": "None applies, since it gives no value."}}, "run_times": {"this_property": ["The learned potential PET-OMat, first guess at the structure, which DFT may not use (68 atoms): 33 s on 4 vCPUs (AMD EPYC).", "The learned potential PET-OMat, screening and relaxations of candidate slabs, 6 runs: from 11 s (at most 96 atoms) to 18 min (at most 200 atoms, 6 faces) on 16 vCPUs, summing to 33 min.", "r²SCAN+U+rVV10 relaxation in a fixed cell, 6 runs (spin-polarised): from 2.0 min (68 atoms, 3×3×3 k-mesh, 7 steps) to 15 min (204 atoms, 4 k-points, cell with vacuum, 13 steps) on 16 vCPUs, summing to 38 min.", "r²SCAN+U+rVV10 single point, 7 runs (spin-polarised): from 32 s (68 atoms, 3×3×3 k-mesh) to 2.9 min (136 atoms, 9 k-points, cell with vacuum) on 16 vCPUs, summing to 12 min.", "r²SCAN+U+rVV10 relaxation in a fixed cell, with its SCF unconverged (136 atoms, 6 k-points, spin-polarised, cell with vacuum): 49 min on 16 vCPUs (Intel Xeon).", "r²SCAN+U+rVV10 relaxation in a fixed cell (136 atoms, 6 k-points, spin-polarised, cell with vacuum, 11 steps): 4.6 h on 32 vCPUs (Intel Xeon).", "r²SCAN+U+rVV10 single point with band energies, 2 runs (spin-polarised): 32 s (68 atoms, 3×3×3 k-mesh, bands at 1 k-point) and 6.7 min (204 atoms, 6 k-points, bands at 17 k-points, cell with vacuum) on 16 vCPUs (AMD EPYC).", "HSE06 single point with band energies (68 atoms, 3×3×3 k-mesh, bands at 2 k-points, spin-polarised): 6.8 min on 32 vCPUs (Intel Xeon).", "Together these used 188 vCPU-hours.", "These runs were for 3 cuts of its faces together."]}}